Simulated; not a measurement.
{"formula": "Cu5Sc5O13", "space_group": "P1", "property": "spontaneous polarisation and its reversal", "method": {"name": "r²SCAN, with a search for a non-polar structure from which the Berry phase could be followed, at 0 K", "program": "The DFT code, with our own scripts for that search", "known_error": "The error of these figures isn't known, since our tests against measurement counted no such run."}, "notes": ["Of three far references that were found, DFT was given only the two that a learned potential, PET-OMat, chose after relaxing each itself. No value here is the potential's.", "The search can miss a real ferroelectric, as in our tests it did NaNO₂, which reverses by turning its groups.", "The remaining notes are on the crystal's structure and ground state.", "r²SCAN can choose the wrong magnetic order, or give one to a crystal that really has none."], "caution": "Some of these results are doubtful; see the notes after them.", "values": {"spontaneous_polarisation_μC_per_cm2": null, "switching_barrier_upper_bound_meV_per_atom": null, "polar_well_depth_upper_bound_meV_per_atom": null, "ideal_switching_field_upper_bound_MV_per_cm": null}, "structure": {"cell": {"a": 5.748, "b": 5.948, "c": 8.702, "alpha": 71.32, "beta": 70.71, "gamma": 81.2}, "sites": [["Cu", "1a", 0, 0, 0], ["Cu", "1a", 0.16, 1.0007, 0.6283], ["Cu", "1a", 0.3537, 0.0085, 0.2411], ["Cu", "1a", 0.5577, 1, 0.8449], ["Cu", "1a", 0.7501, 0.0157, 0.4428], ["Sc", "1a", 0.0619, 0.5141, 0.3305], ["Sc", "1a", 0.2613, 0.4582, 0.9442], ["Sc", "1a", 0.4607, 0.5545, 0.524], ["Sc", "1a", 0.6643, 0.5118, 0.1282], ["Sc", "1a", 0.8616, 0.4602, 0.7379], ["O", "1a", 0.1625, 0.67, 0.7115], ["O", "1a", 0.1643, 0.3328, 0.5536], ["O", "1a", 0.2903, 0.0557, 0.0381], ["O", "1a", 0.3415, 0.3321, 0.1846], ["O", "1a", 0.3866, 0.6872, 0.2847], ["O", "1a", 0.4232, 0.9568, 0.446], ["O", "1a", 0.5272, 0.3358, 0.7482], ["O", "1a", 0.5726, 0.6648, 0.8963], ["O", "1a", 0.7424, 0.3426, 0.3713], ["O", "1a", 0.813, 0.6899, 0.4996], ["O", "1a", 0.8956, 0.0486, 0.8035], ["O", "1a", 0.9147, 0.3235, 0.979], ["O", "1a", 0.9911, 0.6703, 0.0928]], "relaxed_in": "r²SCAN", "starting_structure": "a calculated one from the Materials Project"}, "ground_state": {"method": "r²SCAN", "program": "dft", "energy_above_hull_meV_per_atom": 59, "magnetic_order": "ferrimagnetic"}, "notes_on_the_results": {"notes": ["This run failed a check, so its figures are only in these notes, as calculated, and aren't given as values. The non-polar structure that was found is so distant that, without a firm path to it, it says little of the polar well.", "No polarisation or barrier is given. The reference is a non-polar structure halfway to the reversed crystal, but it came out with no gap, or one under 0.15 eV, which in a magnet may be a failing of the calculation. Each atom is taken straight to a nearby place of its kind in the reversed copy, so routes on which a group turns far, and most on which layers slide, aren't tried.", "Relaxed with its symmetry held, the reference has space group P-1, and came out 117 meV per atom above the crystal.", "With its own axes and origin, it has a = 5.741 Å, b = 5.866 Å, c = 9.33 Å, alpha = 99.38°, beta = 101.83° and gamma = 112.98°, with Cu at 1a (0, 0, 0), Cu at 1b (0, 0, 0.5), Cu at 1d (0.5, 0, 0), Cu at 2i (0.383, 0.0025, 0.3009), Sc at 1c (0, 0.5, 0), Sc at 2i (0.2581, 0.5733, 0.4308), Sc at 2i (0.3766, 0.4906, 0.7903), O at 1f (0.5, 0, 0.5), O at 2i (0.07, 0.3411, 0.5777), O at 2i (0.1826, 0.2837, 0.9202), O at 2i (0.2024, 0.7226, 0.8716), O at 2i (0.3297, 0.0881, 0.1218), O at 2i (0.3319, 0.6625, 0.2236) and O at 2i (0.4344, 0.3345, 0.3768).", "Another reference, in space group P-1, lies 221 meV per atom above the crystal. It gives no polarisation, since its moments aren't the crystal's.", "The calculations for the lowest reference didn't settle, so no depth is given for the polar well.", "The search found only far references, which take a large shear, or a shift of over 1.2 Å for some atom or 0.56 Å as a root mean square. A real crystal may well not switch by so long a route.", "The remaining notes are on the crystal's structure and ground state.", "Without a U, the gap in r²SCAN of a compound with moments on an open d shell can be several times too narrow."]}, "run_times": {"this_property": ["The learned potential PET-OMat, screening of polarisation-switching paths (23 atoms, 3 paths): 21 s on 4 vCPUs (Intel Xeon).", "r²SCAN relaxation, 4 runs (23 atoms, spin-polarised): from 24 s (75 k-points, 2 steps) to 64 s (75 k-points, 12 steps) on 16 vCPUs (AMD EPYC), summing to 3.0 min.", "r²SCAN single point, 2 runs (23 atoms, spin-polarised): 31 s (196 k-points) and 32 s (168 k-points) on 16 vCPUs (AMD EPYC).", "r²SCAN single point with band energies, 7 runs (23 atoms, spin-polarised): from 36 s (168 k-points, bands at 30 k-points) to 2.3 min (168 k-points, bands at 306 k-points) on 16 vCPUs (AMD EPYC), summing to 6.7 min.", "Together these used 2.9 vCPU-hours."]}}